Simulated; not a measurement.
{"formula": "YBiV2O8", "space_group": "I-4m2", "property": "band gap", "method": {"name": "HSE06, without phonons or spin–orbit coupling, but for the values that name the coupling", "program": "dft"}, "notes": ["HSE06's band edges were sought on its k-mesh, at points where the ground state's bands lie at or near their edges, and where its own levels pointed to a narrower gap. So a place that symmetry doesn't fix is usually taken from those bands, and is only rough.", "The change that spin–orbit coupling makes to the gap is from HSE06 made self-consistent with it.", "Coordinates of k are in the reciprocal axes of the conventional cell."], "values": {"band_gap_eV": 4.05, "gap_type": "indirect", "valence_top_at": "zone-boundary point k = (0.5, 0.5, 0.5)", "conduction_bottom_at": "Γ", "least_direct_gap_eV": 4.39, "least_direct_gap_at": "near k = (0.45, 0.38, 0.5)", "band_gap_with_spin_orbit_eV": 3.9, "least_direct_gap_with_spin_orbit_eV": 4.02}, "measured": ["Measured on Bi0.5Y0.5VO4 (alloy, I41/amd): band gap 2.7 eV (diffuse reflectance onset)."], "structure": {"cell": {"a": 7.219, "c": 6.362}, "sites": [["Y", "2a", 0, 0, 0], ["Bi", "2c", 0, 0.5, 0.25], ["V", "2b", 0, 0, 0.5], ["V", "2d", 0, 0.5, 0.75], ["O", "8i", 0.1795, 0, 0.6749], ["O", "8i", 0.3148, 0, 0.0816]], "relaxed_in": "r²SCAN", "starting_structure": "a calculated one from the Materials Project"}, "ground_state": {"method": "r²SCAN", "program": "dft", "energy_above_hull_meV_per_atom": 5, "band_gap_eV": 3.06, "band_gap_with_spin_orbit_eV": 3.02, "magnetic_order": "none"}, "notes_on_the_results": {"on_the_method": {"known_error": "In our tests on 35 oxides of early transition metals to which it gave over 4 eV, HSE06's gap was always wider than the measured one, mostly an edge of absorption, by 1.0 eV on average."}}, "run_times": {"this_property": ["HSE06 single point with band energies, 2 runs (12 atoms, 3×3×3 k-mesh): 17 s (bands at 3 k-points) and 18 s (bands at 7 k-points) on 16 vCPUs (AMD EPYC).", "HSE06+SOC single point with band energies (12 atoms, 3×3×3 k-mesh, bands at 3 k-points): 2.1 min on 16 vCPUs (AMD EPYC).", "Together these used 44 vCPU-minutes."]}}